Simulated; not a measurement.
{"formula": "Sr2Mg3Bi4", "space_group": "Cmce", "property": "plasma frequency and Fermi velocity", "method": {"name": "r²SCAN+rVV10", "program": "The DFT code and BoltzTraP2 26.3.1", "known_error": "In our tests on 28 metals, its plasma frequencies missed the measured ones by 13% in the median and were mostly too high, most of all in the magnets Fe and FeSn, at 1.7 and 2.6 times the measured."}, "notes": ["BoltzTraP2 interpolated the bands from 509 irreducible k-points. The sums over the Fermi surface are at 300 K, without spin–orbit coupling. The plasma frequency is Drude's, unscreened. All electrons are taken to have one mean free path λ, which isn't calculated. Correlations that make electrons heavier are left out."], "values": {"plasma_frequency_eV": 2.92, "rms_fermi_velocity_1e5_m_per_s": 5.94, "resistivity_times_mean_free_path_1e-16_ohm_m2": 43.3, "lowest_plasma_frequency_eV": 1.01, "highest_plasma_frequency_eV": 4.7, "resistivity_times_mean_free_path_along_best_axis_1e-16_ohm_m2": 19.6, "resistivity_times_mean_free_path_along_worst_axis_1e-16_ohm_m2": 198}, "structure": {"cell": {"a": 6.831, "b": 17.216, "c": 8.996}, "sites": [["Sr", "8f", 0, 0.1161, 0.4175], ["Mg", "4a", 0, 0, 0], ["Mg", "8e", 0.25, 0.2853, 0.25], ["Bi", "8e", 0.25, 0.4539, 0.25], ["Bi", "8f", 0, 0.1888, 0.0588]], "relaxed_in": "r²SCAN+rVV10", "starting_structure": "a calculated one from the Alexandria database"}, "ground_state": {"method": "r²SCAN+rVV10", "program": "dft", "energy_above_hull_meV_per_atom": 63, "magnetic_order": "none"}, "notes_on_the_results": {"notes": ["The plasma frequency is 4.70 eV along a, 1.59 along c and 1.01 along b, with a root mean square of 2.92. On their own k-mesh, these sums have 0.27 states per eV and atom at the Fermi level.", "The resistivity times λ is 19.6 × 10⁻¹⁶ Ω m² along a, 75.1 along c and 198 along b, with a harmonic mean of 43.3."]}, "run_times": {"this_property": ["r²SCAN+rVV10 single point with band energies, 7 runs (18 atoms, 96 k-points): from 15 s (bands at 83 k-points) to 1.8 min (bands at 320 k-points) on 16 vCPUs, summing to 7.3 min.", "BoltzTraP2, band interpolation and Boltzmann transport, 4 runs (18 atoms, 6 bands): from 4 s (192 irreducible k-points) to 5 s (509 irreducible k-points) on 4 vCPUs (AMD EPYC), summing to 19 s.", "Together these used 2.0 vCPU-hours."]}}